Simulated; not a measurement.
{"fragment": "MoOF4", "formula": "MoOF4", "covered_by": "CH3*, 8 in the cell, or 7.1 a nm²", "face": "Mo(110)", "about": "Part of a network of reactions for the thermal atomic layer deposition of Mo on itself. The slab was cut from the crystal at rev-vdW-DF2's lattice (a = 3.149 Å), and is 6.7 Å thick, with its lowest 50% of atoms held. In rev-vdW-DF2's tests of this slab with Cl, CO and an adatom, a finer k-mesh than the energies' moved an energy of adsorption by up to 0.03 eV (1.5%), a wider cell (where the site was the same) by 0.02 eV (0.8%), and more held layers by 0.02 eV (0.9%), where the percentages are of those energies' mean size. ", "method": "Plane-wave PAW DFT in our DFT code. rev-vdW-DF2 made the structures and vibrations, from starts that learned potentials proposed, and r²SCAN+rVV10, optB88-vdW and RPBE are single points on those structures. optB88-vdW is close kin to rev-vdW-DF2, so their agreement shows little. RPBE has no dispersion, so it binds large fragments too weakly, to the slab and to each other. A star marks what is adsorbed. Energies are electronic, with no zero-point energy unless they say so. PET-MAD ran with D3 dispersion. The slab is Mo64, with its lowest 32 atoms held, in a cell of 1.12 nm² by 25 Å, with a dipole correction. Its k-mesh is 2×2 shifted for structures and 3×3 for energies, which are extrapolated from a Gaussian smearing of 0.2 eV. Each energy had a search for lower electronic states. rev-vdW-DF2's also tested for a magnet, and the other methods have spin only where it found one. In a bond or a structure the slab's atoms are marked (s) and the layer's (l), and z is from the slab's highest atom under the layer alone. Atoms count as bonded within 1.22 times the sum of their covalent radii plus 0.1 Å, and hollows of different stacking aren't told apart. Wavenumbers are with the slab held still, so by the reduced mass the stretch of a bond to one of its atoms is too low, by up to about half where that atom is much the lighter. The layer is held still too, so the stretch of a heavy atom's bond to one of its light atoms can be several times too low. The layer's copies are spectators, and whatever the equation names is added to them. Every structure has that same count, which stay whole on the slab but are arranged anew, and its energy is taken against the layer alone, as its own search arranged it, which needn't be the lowest way. What is added can squeeze the spectators into the rest of a small cell, which can cost more than on a wide face at this coverage. Only a metal atom that is added, bare or in a complex, may bond to spectators, and not if one of its ligands is their like. Any other bond to one counts as another species, and so as another step. Whether such a layer would form, or last at a process's temperature, isn't tested here.", "the_layer_alone_in_rev-vdW-DF2": {"copies_by_their_bonds": {"C to 2 Mo; H to 1 Mo": 3, "C to 3 Mo": 3, "C to 2 Mo": 2}}, "known_errors": ["Against 9 binding energies of H, O and small molecules on Ru, Rh and Ir, derived from measurements, the mean absolute error was 0.33 eV (29% of the mean size) in rev-vdW-DF2, 0.49 (43%) in r²SCAN+rVV10, 0.33 (29%) in optB88-vdW and 0.29 (25%) in RPBE. In rev-vdW-DF2, all of them were too strong. RPBE's error is mostly that of NH₃ and two alkanes, which it binds too weakly or not at all. In rev-vdW-DF2, 7 differences between them of over 0.2 eV (0.61 on average) were 25% off, and 100% had the right sign. So rev-vdW-DF2 missed our pass mark (0.2 eV and 25%, with differences under 50% off and 85% right in sign). Trends between faces are barely tested. No measured case had a halogen, a precursor or a large ligand, or was on Mo or a compound.", "In all 26 whole reactions that were checked against tabulated enthalpies (of metal halides, carbonyls and RuO₄), all four methods put the way from the gaseous precursor to the film too far uphill, by a mean 1.6 to 1.9 eV a molecule (47% to 57% of the mean size). Their spread doesn't show this error, and how it's shared among the steps is unknown.", "That check is of clean faces. Among spectators only two values were checked, water's binding among O on Ru and CO's barrier to burning among O on Rh (with 0.44 of a layer, against the measured 0.5), and the mean absolute error was 0.18 eV (20% of the mean size) in rev-vdW-DF2, 0.33 (37%) in r²SCAN+rVV10, 0.18 (21%) in optB88-vdW and 0.27 (30%) in RPBE. These are too few for a pass.", "A lower arrangement may exist. A fragment that is no step's reactant has seldom had such a start.", "Of 161 random states and tops on covered faces, a search twice as long from another seed found one lower by over 0.1 eV for 29 (18%), by 1.12 eV at most, and only a higher one for 25. It found one for 1 of the 2 that had none.", "In 14 random cases with no spin in the narrower cells, VASP's r²SCAN+rVV10 gave the saddles' heights over their two ends within 0.008 eV of this program's on average (1.0% of their mean size), and 0.04 eV at worst."], "search": "The learned potential PET-MAD relaxed 56 starts, and then 64 changes to the lowest. The starts brought the free molecule down onto the layer or into a hole in it, or took its poses from the clean face, so a lower form may lie behind a barrier. Another learned potential relaxed the lowest again. DFT relaxed 4 of the proposed structures.", "reaction": "MoOF4(g) → MoOF4*", "its_energy_eV": {"covered": {"rev-vdW-DF2": -1.82, "r²SCAN+rVV10": -2.5, "optB88-vdW": -1.89, "RPBE": 0.61, "range": "3.11 eV, 182% of their mean size (0.68 eV without RPBE)", "signs": "differ, but only by RPBE's"}, "clean": {"rev-vdW-DF2": -3.61, "r²SCAN+rVV10": -4.19, "optB88-vdW": -3.7, "RPBE": -2.01}}, "rise_from_the_clean_face_eV": {"rev-vdW-DF2": 1.79, "r²SCAN+rVV10": 1.7, "optB88-vdW": 1.81, "RPBE": 2.62, "range": "0.92 eV, 46% of their mean size (0.11 eV without RPBE)", "signs": "agree"}, "in_rev-vdW-DF2": {"bonded": "Mo to 4 Mo; F to 2 Mo; F to 1 Mo (×2); O to 3 Mo", "bonded_on_the_clean_face": "Mo to 4 Mo; F to 1 Mo (×3); O to 3 Mo", "bonds_to_the_slab_Å": {"Mo1–Mo(s)": [2.49, 2.65, 2.76, 3.12], "F2–Mo(s)": [2.28, 2.44], "F3–Mo(s)": [2.18], "F4–Mo(s)": [2.24], "O6–Mo(s)": [2.07, 2.08, 2.21]}, "own_bonds_Å": {"Mo1–F2": 2.1, "Mo1–F3": 2.0, "Mo1–F4": 2.04, "Mo1–F5": 1.95, "Mo1–O6": 2.08}, "bader_charge_e": -2.13, "bader_charges_e": {"Mo1": 1.67, "F2": -0.71, "F3": -0.68, "F4": -0.68, "F5": -0.65, "O6": -1.08}, "work_function_eV": {"the_layer_alone": 3.7, "with_it": 4.78}, "wavenumbers_cm-1": "62 96 139 155 170 195 204 235 247 262 302 378 399 443 465 509 540 559", "to_the_nearest_spectators_Å": ["F3–H(l) 1.99", "F2–H(l) 2.11", "F2–H(l) 2.24"], "structure_Å": "Mo1 0.00 0.00 1.82; F2 -0.59 -2.02 1.74; F3 0.95 1.74 2.09; F4 1.86 -0.78 2.13; F5 -0.47 -0.01 3.71; O6 -1.99 0.05 1.23; Mo(s) 1.79 -0.86 -0.11; Mo(s) 0.83 1.64 -0.09; Mo(s) -0.97 -0.99 -0.26; Mo(s) -1.86 1.69 -0.02; Mo(s) 0.01 -3.50 -0.11; Mo(s) -3.68 -0.87 0.14; H(l) 1.26 3.67 2.48; H(l) -1.50 -3.84 2.29; H(l) -2.69 -2.00 2.52"}, "doubts": ["Some of these results are doubtful; see the notes after them."], "notes_on_the_results": {"doubts": ["On PET-MAD 55 of 112 starts of MoOF4* on the clean face broke up, so it may split as it lands. Its state is only the lowest that stayed whole."]}, "run_times": ["a search for a fragment's layers with the learned potential PET-MAD (128 atoms): 2,259 s on 16 vCPUs (AMD EPYC).", "anneals by molecular dynamics, and relaxations with a learned potential, and not DFT (96 atoms): 105 s on one shared H100.", "relaxations with a learned potential, and not DFT, 2 runs (96 to 102 atoms): 1 to 2 s each on one shared H100.", "rev-vdW-DF2 relaxation of a slab in our DFT code, 9 runs (96 to 102 atoms): 73 to 537 s each on 16 vCPUs (AMD EPYC, Intel Xeon).", "rev-vdW-DF2 single point on a slab in our DFT code, with a search for lower electronic states, 5 runs (96 to 102 atoms): 22 to 435 s each on 16 vCPUs (AMD EPYC, Intel Xeon).", "a search for a fragment's poses with the learned potential PET-MAD (70 atoms): 1,180 s on 16 vCPUs (AMD EPYC).", "a search for a fragment's poses among spectators with the learned potential PET-MAD (102 atoms): 957 s on 16 vCPUs (AMD EPYC).", "r²SCAN+rVV10 single point on a slab in our DFT code, with a search for lower electronic states, 3 runs (96 to 102 atoms): 133 to 362 s each on 16 vCPUs (AMD EPYC, Intel Xeon).", "optB88-vdW single point on a slab in our DFT code, with a search for lower electronic states, 3 runs (96 to 102 atoms): 44 to 207 s each on 16 vCPUs (AMD EPYC, Intel Xeon).", "RPBE single point on a slab in our DFT code, with a search for lower electronic states, 3 runs (96 to 102 atoms): 36 to 137 s each on 16 vCPUs (AMD EPYC, Intel Xeon).", "rev-vdW-DF2 force constants of an adsorbate by finite differences in our DFT code (102 atoms): 1,315 s on 16 vCPUs (Intel Xeon).", "rev-vdW-DF2 relaxation with a molecule's height held in our DFT code, with the learned potential PET-MAD choosing the steps, 2 runs (102 atoms): 437 to 1,380 s each on 16 vCPUs (AMD EPYC, Intel Xeon).", "rev-vdW-DF2 single point on a slab in our DFT code, with a search for lower electronic states (102 atoms): 427 s on 32 vCPUs (Intel Xeon).", "r²SCAN+rVV10 single point on a slab in our DFT code, with a search for lower electronic states (102 atoms): 687 s on 32 vCPUs (Intel Xeon).", "optB88-vdW single point on a slab in our DFT code, with a search for lower electronic states (102 atoms): 226 s on 32 vCPUs (AMD EPYC).", "RPBE single point on a slab in our DFT code, with a search for lower electronic states (102 atoms): 247 s on 32 vCPUs (Intel Xeon)."]}